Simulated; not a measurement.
{"formula": "BaMgTe2O7", "space_group": "Ama2", "property": "dielectric response", "method": {"name": "r²SCAN perturbation theory, at 0 K", "program": "dft", "known_error": "In our tests against measurements, in r²SCAN, electronic permittivities of main-group and closed-shell compounds were typically 4% too high (65 crystals), and static ones under 20 were 4% off (85, mostly measured at room temperature)."}, "notes": ["The indices and the reflectance, at normal incidence, hold well below the gap and above the vibrations, and the polarisability is by Clausius and Mossotti's relation. A single permittivity is a mean over directions, and the single index and the reflectance follow from the mean electronic permittivity. The principal indices are listed lowest first, and the birefringence is their spread.", "Tensors have x along a and y in the plane of a and b, and a Born tensor is that of the atom at its site's listed position, with a row for each direction of the field. An element's sites are numbered in the structure's order.", "The listed frequencies are harmonic, at Γ and transverse, with each degenerate set given once. Stability away from Γ wasn't calculated.", "The static permittivity is for a cell that keeps its shape, so it leaves out any part from a piezoelectric strain.", "The values leave out spin–orbit coupling.", "The remaining notes are on the crystal's structure and ground state.", "The gap in r²SCAN is typically 20 to 30% too narrow, by our tests."], "structure": {"cell": {"a": 5.579, "b": 15.279, "c": 7.324}, "sites": [["Ba", "4b", 0.25, 0.2088, 0], ["Mg", "4b", 0.25, 0.1175, 0.4856], ["Te", "4b", 0.25, 0.4221, 0.7383], ["Te", "4b", 0.25, 0.4263, 0.2553], ["O", "4a", 0, 0, 0.125], ["O", "4b", 0.25, 0.364, 0.4975], ["O", "4b", 0.25, 0.4857, 0.9641], ["O", "8c", 0.0057, 0.1439, 0.6879], ["O", "8c", 0.0061, 0.3444, 0.8089]], "relaxed_in": "r²SCAN", "starting_structure": "a measured one from the Crystallography Open Database"}, "values": {"static_permittivity": 13.8, "electronic_permittivity": 3.76, "ionic_permittivity": 10.1, "refractive_index": 1.94, "principal_refractive_indices": [1.843, 1.935, 2.035], "birefringence": 0.192, "reflectance_below_the_gap": 0.102, "electronic_polarisability_Å3_per_formula_unit": 17.9, "static_permittivity_tensor": [[13.4, 0, 0], [0, 9.13, 0], [0, 0, 18.9]], "electronic_permittivity_tensor": [[3.74, 0, 0], [0, 3.4, 0], [0, 0, 4.14]], "born_charges_e": [{"site": "Ba", "mean": 2.81, "tensor": [[2.61, 0, 0], [0, 3.08, -0.15], [0, -0.15, 2.74]]}, {"site": "Mg", "mean": 2.17, "tensor": [[2.66, 0, 0], [0, 1.7, -0.05], [0, -0.03, 2.15]]}, {"site": "Te1", "mean": 5.21, "tensor": [[5.48, 0, 0], [0, 4.42, -0.77], [0, 1.31, 5.72]]}, {"site": "Te2", "mean": 3.57, "tensor": [[2.92, 0, 0], [0, 2.29, -0.27], [0, -1.38, 5.5]]}, {"site": "O1", "mean": -2.18, "tensor": [[-2.71, 1.18, 0], [0.95, -1.87, 0], [0, 0, -1.98]]}, {"site": "O2", "mean": -2.17, "tensor": [[-1.34, 0, 0], [0, -1.49, 0.04], [0, 0.45, -3.67]]}, {"site": "O3", "mean": -2.11, "tensor": [[-1.33, 0, 0], [0, -1.53, 0.19], [0, -0.33, -3.47]]}, {"site": "O4", "mean": -1.77, "tensor": [[-2.15, -0.66, 0.28], [-0.23, -1.5, 0.07], [0.2, 0.07, -1.66]]}, {"site": "O5", "mean": -1.88, "tensor": [[-1.99, -0.23, -0.07], [-0.31, -1.8, 0.17], [0.14, 0.02, -1.85]]}], "infrared_active_frequencies_cm-1": [60, 71, 87, 100, 100, 110, 116, 116, 119, 131, 139, 158, 189, 206, 220, 250, 251, 262, 276, 285, 293, 298, 322, 330, 343, 358, 363, 387, 389, 402, 418, 430, 443, 453, 456, 487, 505, 528, 547, 608, 613, 625, 654, 671, 671, 721, 747, 758, 797, 803], "permittivity_that_each_adds": [0.01, 1.1, 0.29, 0.0, 0.18, 0.13, 1.23, 0.03, 0.57, 0.0, 0.05, 1.95, 0.0, 0.29, 0.0, 0.01, 0.54, 0.57, 0.0, 0.04, 0.47, 0.02, 0.01, 0.28, 0.17, 0.12, 0.14, 0.0, 0.04, 0.29, 0.61, 0.01, 0.0, 0.02, 0.13, 0.03, 0.1, 0.04, 0.0, 0.02, 0.22, 0.0, 0.0, 0.07, 0.08, 0.16, 0.0, 0.01, 0.03, 0.0], "other_optical_frequencies_cm-1": [87, 106, 127, 165, 242, 280, 329, 356, 394, 432, 467, 664, 727], "highest_polar_longitudinal_frequency_cm-1": 813}, "ground_state": {"method": "r²SCAN", "program": "dft", "energy_above_hull_meV_per_atom": 0, "magnetic_order": "none"}, "notes_on_the_results": {"notes": ["Of the 10.1 that the ions add to the mean permittivity, 1.95 comes from the vibration at 158 cm⁻¹ (kinetic energy 60% Te and 34% O), 1.23 from that at 116 cm⁻¹ (73% Ba, 14% Te and 12% O) and 1.10 from that at 71 cm⁻¹ (68% O and 25% Ba). The polar vibrations' mean frequency, weighted by what each adds and taken over inverse squares, is 136 cm⁻¹.", "The lowest optical vibration's kinetic energy is 71% Te, 14% O and 12% Ba, and the highest one's 92% O."]}, "run_times": {"this_property": ["r²SCAN DFPT Γ-point phonons, permittivity and Born charges with their ground state (22 atoms, 48 k-points, further k-points of its own for the field's response): 2.4 min on 16 vCPUs (AMD EPYC)."]}}